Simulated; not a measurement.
{"material": "Fm-3m NiSi₂(110) on P6/mmm YSi₂(10-10)", "family": "joints between two conductors", "design": {"substrate": "YSi2 P6/mmm", "film": "NiSi2", "fit": 1}, "method": "One abrupt interface between two stoichiometric slabs in vacuum, at 0 K, with the film strained to the substrate. Each crystal was relaxed beforehand in r²SCAN+rVV10 in VASP. The learned potential PET-MAD ranked its faces and endings, and with D3 chose the arrangement, and but for a ferromagnet set the film's thinning and inner displacements and each slab's far face, which DFT holds as they are. r²SCAN+rVV10 in our DFT code (PAW, 480 eV, dipole correction) relaxed up to 6 Å on each side of the interface, and the same atoms of each slab alone, for up to three pairs of endings. The values are those of the pair with the highest work of separation less what its two cuts cost in the potential.", "check_against_measurements": {"summary": "The works were compared with published values for 30 pairs. The 6 pairs of solid elements, whose values rest on estimated surface energies, were 0.27 J/m² off (root mean square), but the 24 of a metal on a carbide, nitride or boride, mostly measured as liquid drops and then raised by 28% (the median by which the solid metals' calculated surface energies exceed their liquids' measured surface tensions), were 1.3 J/m² too high on average, and their differences hardly beat predicting none (1.15 against 1.26 J/m²). The work functions of 41 faces, nearly all of elements, were 0.31 eV off, and 0.11 eV too low on average. Works between other compounds, and the distance, are unchecked. About a fifth of the library was added after this comparison: most of its magnets, ordered alloys and semimetals, every crystal of over 24 atoms, and those with Pr, Nd or a noble gas.", "properties": {"work of separation": {"bar": "missed, with an error in a change of 1.18 J/m², against a bar of 0.45 and 1.44 for predicting no change", "least_change_taken_as_resolved": "1.45 J/m²"}, "contact potential": {"bar": "missed, with an error in a change of 0.41 eV, against a bar of 0.30 and 0.82 for predicting no change", "least_change_taken_as_resolved": "0.45 eV"}}}, "warnings": ["Nothing tests whether the two crystals would react, or whether this interface could be grown. Other faces, endings or oxygen contents can give very different values."], "substrate": {"formula": "YSi2", "space_group": "P6/mmm", "lattice_lengths_A": [4.067, 4.067, 3.975], "face": "(10-10)", "cells_in_the_ending": 1, "outer_planes_before_relaxing": "Si, Y at 1.2 Å, Si at 2.3 Å", "bare_work_function_eV": 4.57}, "film": {"formula": "NiSi2", "space_group": "Fm-3m", "lattice_lengths_A": [5.375, 5.375, 5.375], "face": "(110)", "cells_in_the_ending": 1, "outer_planes_before_relaxing": "NiSi₂, NiSi₂ at 1.9 Å", "bare_work_function_eV": 4.61}, "fit": "5 cells of NiSi₂(110) on 6 of YSi₂(10-10), with [1-1-1] along [1-216], in 97.0 Å² and 177 atoms; the film is strained by −0.1% and −4.9% in the plane and +2.2% along its normal", "values": {"work_of_separation_J_per_m2": 1.51, "shortest_distance_across_A": 2.22, "contact_potential_eV": 0.04}, "standard_errors": {}, "definitions": {"work_of_separation_J_per_m2": "The energy to part the interface into two relaxed slabs, with the film still strained.", "shortest_distance_across_A": "The shortest distance between an atom of the substrate and one of the film.", "contact_potential_eV": "The film's work function less the substrate's, on the bare faces that join."}, "search": ["the learned potential PET-MAD, with D3's dispersion, relaxed 32 placings, and has a work of separation of 1.55 J/m² for this one", "YSi₂ ends, before relaxing and in one cell of its face, in Si, Y at 1.2 Å, Si at 2.3 Å", "NiSi₂ ends, before relaxing and in one cell of its face, in NiSi₂, NiSi₂ at 1.9 Å"], "other_endings": [], "bonding": "shortest distance across 2.22 Å (Ni–Si, the film's atom first); contacts within 1.17 times their covalent radii and 0.7 Å of both atoms' shortest: Ni–Si 5.2 per nm² at 2.22–2.49 Å, Si–Si 10.3 per nm² at 2.30–2.58 Å, Si–Y 3.1 per nm² at 3.09–3.21 Å", "structure": {"cell_A": [[7.951, 4.067, 0.0], [-7.951, 8.133, 0.0], [0.0, 0.0, 40.32]], "symbols": "Si Y Si Si Y Si Si Y Si Si Y Si Si Y Si Si Y Si Si Y Si Si Y Si Si Y Si Si Y Si Si Y Si Si Y Si Si Y Si Si Y Si Si Y Si Si Y Si Si Y Si Si Y Si Si Y Si Si Y Si Si Y Si Si Y Si Si Y Si Si Y Si Ni Si Si Ni Si Si Ni Si Si Ni Si Si Ni Si Si Ni Si Si Ni Si Si Ni Si Si Ni Si Si Ni Si Si Ni Si Si Ni Si Si Ni Si Si Ni Si Si Ni Si Si Ni Si Si Ni Si Si Ni Si Si Ni Si Si Ni Si Si Ni Si Si Ni Si Si Ni Si Si Ni Si Si Ni Si Si Ni Si Si Ni Si Si Ni Si Si Ni Si Si Ni Si Si Ni Si Si Ni Si Si Ni Si Si Ni Si Si Ni Si Si", "substrate_atoms": 72, "positions_from_the_learned_potential_A": [[-1.99, 8.13, 7.03], [-3.97, 6.1, 8.12], [-1.99, 4.06, 9.31], [-1.99, 6.1, 10.51], [3.97, 8.13, 11.71], [-1.99, 6.1, 12.83], [-1.99, 8.13, 14.0], [-3.99, 6.1, 15.14], [-1.99, 4.1, 16.33], [-2.07, 6.06, 17.6], [3.95, 8.1, 18.69], [-2.22, 6.24, 19.95], [5.96, 4.06, 7.03], [3.98, 2.03, 8.12], [-1.99, 8.13, 9.31], [-1.99, 10.16, 10.51], [-3.98, 8.13, 11.71], [-1.99, 10.17, 12.83], [5.96, 4.07, 14.0], [3.99, 2.04, 15.13], [-2.02, 8.1, 16.35], [-2.02, 10.17, 17.56], [-4.05, 8.08, 18.57], [-1.28, 10.15, 19.76], [1.99, 4.06, 7.03], [0.0, 2.03, 8.12], [-5.96, 8.13, 9.31], [1.99, 2.03, 10.51], [-0.0, 12.2, 11.71], [1.99, 2.03, 12.83], [1.99, 4.07, 14.0], [-0.01, 2.06, 15.14], [-5.99, 8.15, 16.33], [2.06, 2.12, 17.45], [0.05, 0.42, 18.6], [2.35, 2.05, 19.75], [1.99, 8.13, 7.03], [0.0, 6.1, 8.12], [1.99, 4.06, 9.31], [1.99, 6.1, 10.51], [-0.0, 4.07, 11.71], [1.99, 6.1, 12.83], [1.99, 8.13, 14.0], [-0.0, 6.11, 15.15], [2.04, 4.13, 16.32], [2.07, 6.09, 17.56], [0.04, 4.16, 18.69], [1.91, 6.22, 19.92], [-5.96, 8.13, 7.03], [0.0, 10.17, 8.12], [1.99, 8.13, 9.31], [1.99, 10.16, 10.51], [-0.0, 8.13, 11.71], [-5.96, 6.1, 12.83], [-5.96, 8.13, 14.0], [-0.02, 10.16, 15.19], [1.99, 8.12, 16.35], [1.94, 10.15, 17.58], [-0.06, 7.9, 18.55], [1.13, 10.29, 19.76], [-1.99, 4.06, 7.03], [3.98, 6.1, 8.12], [5.96, 4.06, 9.31], [5.96, 6.1, 10.51], [3.97, 4.07, 11.71], [-1.99, 2.03, 12.83], [-1.99, 4.07, 14.0], [3.99, 6.11, 15.13], [5.98, 4.12, 16.37], [-1.99, 2.13, 17.55], [4.1, 4.21, 18.78], [-1.9, 2.18, 19.92], [-2.12, 10.42, 33.18], [-4.22, 9.45, 33.29], [1.57, 2.44, 33.29], [2.65, 1.88, 31.2], [2.21, 4.12, 31.35], [4.68, 2.89, 31.36], [-2.12, 10.42, 29.37], [-4.14, 9.4, 29.37], [1.49, 2.48, 29.37], [2.65, 1.87, 27.46], [2.2, 4.12, 27.46], [4.68, 2.88, 27.46], [-2.12, 10.42, 25.56], [-4.16, 9.41, 25.52], [1.5, 2.48, 25.54], [2.62, 1.89, 23.61], [2.17, 4.14, 23.58], [4.67, 2.86, 23.64], [-2.16, 10.44, 21.77], [-4.2, 9.42, 21.57], [1.35, 2.56, 21.76], [1.06, 4.73, 33.18], [-1.04, 3.76, 33.29], [-3.2, 4.88, 33.29], [-2.12, 4.32, 31.2], [-2.56, 6.56, 31.35], [-0.09, 5.33, 31.36], [1.06, 4.72, 29.37], [-0.96, 3.71, 29.37], [-3.28, 4.92, 29.37], [-2.12, 4.31, 27.46], [-2.57, 6.56, 27.46], [-0.09, 5.32, 27.46], [1.05, 4.72, 25.54], [-0.98, 3.71, 25.52], [-3.27, 4.92, 25.52], [-2.13, 4.31, 23.59], [-2.56, 6.58, 23.59], [-0.11, 5.37, 23.6], [1.02, 4.82, 21.7], [-0.99, 3.76, 21.61], [-3.27, 4.85, 21.61], [-3.71, 7.17, 33.18], [-5.81, 6.2, 33.29], [-0.02, 11.39, 33.29], [1.06, 10.83, 31.2], [0.62, 0.87, 31.35], [-4.86, 7.77, 31.36], [-3.71, 7.16, 29.37], [-5.73, 6.15, 29.37], [-0.1, 11.43, 29.37], [1.06, 10.82, 27.46], [0.61, 0.87, 27.46], [-4.86, 7.76, 27.46], [-3.72, 7.17, 25.54], [-5.74, 6.16, 25.53], [-0.07, 11.41, 25.52], [1.11, 10.81, 23.59], [0.61, 0.85, 23.6], [-4.82, 7.79, 23.56], [-3.62, 7.2, 21.68], [-5.59, 6.07, 21.7], [-0.06, 11.45, 21.67], [-0.53, 1.48, 33.18], [5.32, 4.57, 33.29], [3.16, 5.7, 33.29], [4.24, 5.13, 31.2], [3.8, 7.38, 31.35], [-1.68, 2.07, 31.36], [-0.53, 1.47, 29.37], [5.4, 4.52, 29.37], [3.08, 5.74, 29.37], [4.24, 5.13, 27.46], [3.79, 7.38, 27.46], [-1.68, 2.07, 27.46], [-0.52, 1.46, 25.55], [5.41, 4.51, 25.57], [3.08, 5.73, 25.57], [4.24, 5.1, 23.74], [3.8, 7.34, 23.62], [-1.7, 2.06, 23.63], [-0.61, 1.44, 21.76], [5.31, 4.51, 21.64], [3.23, 5.59, 21.76], [2.65, 7.98, 33.18], [0.55, 7.01, 33.29], [-1.61, 8.14, 33.29], [-0.53, 7.57, 31.2], [-0.97, 9.82, 31.35], [1.5, 8.58, 31.36], [2.65, 7.98, 29.37], [0.63, 6.96, 29.37], [-1.69, 8.18, 29.37], [-0.53, 7.57, 27.46], [-0.98, 9.82, 27.46], [1.5, 8.57, 27.46], [2.65, 7.98, 25.54], [0.62, 6.97, 25.55], [-1.69, 8.18, 25.55], [-0.54, 7.61, 23.69], [-0.97, 9.84, 23.61], [1.54, 8.54, 23.55], [2.71, 7.83, 21.67], [0.5, 7.08, 21.71], [-1.6, 8.22, 21.48]], "relaxed_positions_A": [[-1.99, 8.13, 7.03], [-3.97, 6.1, 8.12], [-1.99, 4.06, 9.31], [-1.99, 6.1, 10.51], [3.97, 8.13, 11.71], [-1.99, 6.1, 12.83], [-1.99, 8.13, 14.0], [-3.99, 6.08, 15.13], [-1.97, 4.14, 16.33], [-2.09, 6.08, 17.63], [3.97, 8.12, 18.68], [-2.16, 6.28, 19.98], [5.96, 4.06, 7.03], [3.98, 2.03, 8.12], [-1.99, 8.13, 9.31], [-1.99, 10.16, 10.51], [-3.98, 8.13, 11.71], [-1.99, 10.17, 12.83], [5.96, 4.07, 14.0], [3.98, 2.04, 15.12], [-2.02, 8.1, 16.32], [-2.01, 10.2, 17.49], [-4.02, 8.16, 18.56], [-1.34, 10.18, 19.72], [1.99, 4.06, 7.03], [0.0, 2.03, 8.12], [-5.96, 8.13, 9.31], [1.99, 2.03, 10.51], [-0.0, 12.2, 11.71], [1.99, 2.03, 12.83], [1.99, 4.07, 14.0], [0.0, 2.09, 15.11], [-5.96, 8.16, 16.33], [2.02, 2.15, 17.45], [0.04, 0.37, 18.53], [2.34, 2.07, 19.75], [1.99, 8.13, 7.03], [0.0, 6.1, 8.12], [1.99, 4.06, 9.31], [1.99, 6.1, 10.51], [-0.0, 4.07, 11.71], [1.99, 6.1, 12.83], [1.99, 8.13, 14.0], [0.02, 6.12, 15.15], [2.04, 4.16, 16.31], [2.08, 6.1, 17.6], [0.03, 4.21, 18.66], [1.87, 6.26, 19.95], [-5.96, 8.13, 7.03], [0.0, 10.17, 8.12], [1.99, 8.13, 9.31], [1.99, 10.16, 10.51], [-0.0, 8.13, 11.71], [-5.96, 6.1, 12.83], [-5.96, 8.13, 14.0], [0.01, 10.19, 15.17], [2.01, 8.14, 16.34], [1.97, 10.18, 17.61], [-0.04, 7.98, 18.47], [1.11, 10.3, 19.78], [-1.99, 4.06, 7.03], [3.98, 6.1, 8.12], [5.96, 4.06, 9.31], [5.96, 6.1, 10.51], [3.97, 4.07, 11.71], [-1.99, 2.03, 12.83], [-1.99, 4.07, 14.0], [3.99, 6.13, 15.13], [5.98, 4.17, 16.34], [-1.97, 2.16, 17.54], [4.1, 4.17, 18.69], [-1.95, 2.17, 19.91], [-2.13, 10.42, 33.23], [-4.23, 9.45, 33.34], [1.56, 2.44, 33.34], [2.64, 1.87, 31.25], [2.2, 4.12, 31.4], [4.67, 2.88, 31.41], [-2.13, 10.41, 29.42], [-4.15, 9.4, 29.42], [1.48, 2.48, 29.42], [2.64, 1.87, 27.51], [2.19, 4.12, 27.51], [4.67, 2.87, 27.51], [-2.13, 10.41, 25.6], [-4.18, 9.4, 25.54], [1.5, 2.46, 25.56], [2.6, 1.87, 23.61], [2.15, 4.14, 23.59], [4.66, 2.85, 23.65], [-2.17, 10.41, 21.77], [-4.21, 9.37, 21.6], [1.34, 2.56, 21.75], [1.05, 4.72, 33.23], [-1.05, 3.75, 33.34], [-3.21, 4.88, 33.34], [-2.13, 4.31, 31.25], [-2.57, 6.56, 31.4], [-0.1, 5.32, 31.41], [1.05, 4.72, 29.42], [-0.97, 3.7, 29.42], [-3.29, 4.92, 29.42], [-2.13, 4.31, 27.51], [-2.58, 6.56, 27.51], [-0.1, 5.31, 27.51], [1.04, 4.71, 25.58], [-1.0, 3.7, 25.55], [-3.27, 4.92, 25.55], [-2.14, 4.31, 23.61], [-2.57, 6.57, 23.61], [-0.11, 5.36, 23.62], [1.0, 4.82, 21.72], [-1.01, 3.77, 21.59], [-3.27, 4.82, 21.59], [-3.72, 7.16, 33.23], [-5.82, 6.19, 33.34], [-0.03, 11.38, 33.34], [1.05, 10.82, 31.25], [0.61, 0.86, 31.4], [-4.87, 7.76, 31.41], [-3.72, 7.16, 29.42], [-5.74, 6.14, 29.42], [-0.11, 11.42, 29.42], [1.05, 10.81, 27.51], [0.6, 0.86, 27.51], [-4.87, 7.75, 27.51], [-3.73, 7.16, 25.58], [-5.76, 6.15, 25.55], [-0.08, 11.4, 25.54], [1.1, 10.8, 23.6], [0.58, 0.84, 23.6], [-4.82, 7.77, 23.56], [-3.62, 7.15, 21.68], [-5.6, 6.04, 21.71], [-0.1, 11.47, 21.68], [-0.54, 1.47, 33.23], [5.31, 4.57, 33.34], [3.15, 5.69, 33.34], [4.23, 5.13, 31.25], [3.79, 7.37, 31.4], [-1.69, 2.07, 31.41], [-0.54, 1.46, 29.42], [5.39, 4.52, 29.42], [3.07, 5.73, 29.42], [4.23, 5.12, 27.51], [3.78, 7.37, 27.51], [-1.69, 2.06, 27.51], [-0.54, 1.45, 25.58], [5.38, 4.5, 25.61], [3.08, 5.72, 25.6], [4.23, 5.08, 23.76], [3.79, 7.32, 23.64], [-1.71, 2.05, 23.64], [-0.65, 1.46, 21.75], [5.29, 4.47, 21.65], [3.2, 5.57, 21.77], [2.64, 7.98, 33.23], [0.54, 7.01, 33.34], [-1.62, 8.13, 33.34], [-0.54, 7.57, 31.25], [-0.98, 9.81, 31.4], [1.49, 8.57, 31.41], [2.64, 7.97, 29.42], [0.62, 6.96, 29.42], [-1.7, 8.17, 29.42], [-0.54, 7.56, 27.51], [-0.99, 9.81, 27.51], [1.49, 8.57, 27.51], [2.64, 7.97, 25.58], [0.6, 6.96, 25.59], [-1.69, 8.17, 25.59], [-0.55, 7.61, 23.74], [-0.99, 9.83, 23.63], [1.54, 8.54, 23.58], [2.7, 7.81, 21.71], [0.49, 7.09, 21.74], [-1.6, 8.21, 21.57]], "largest_force_eV_per_A": 0.028}, "run_times": ["structure search with the learned potential PET-MAD and D3 (177 atoms): 307 s on 16 vCPUs (AMD EPYC).", "r²SCAN+rVV10 relaxation of a slab in our DFT code, 3 runs (72 to 177 atoms): 47 to 659 s each on 16 vCPUs (Intel Xeon).", "r²SCAN+rVV10 single point of a slab in our DFT code, 3 runs (72 to 177 atoms): 43 to 427 s each on 16 vCPUs (AMD EPYC)."]}